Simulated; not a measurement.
{"formula": "HfTa2Rh5", "space_group": "Pbam", "property": "orbital make-up of the electronic states", "method": {"name": "r²SCAN, with Löwdin's projections of the states", "program": "our DFT code", "known_error": "In our tests on 61 crystals, our DFT code and VASP agreed within 0.05 eV on a centre and 1 point on a share nine times in ten, but another choice of orbitals often changes a share by 10 to 60% of itself, and typically moves a centre by 0.1 eV, or by 0.3 for an early metal's d and 0.7 for a metal's p."}, "notes": ["Our DFT code projects the states on free atoms' orbitals, made orthogonal by Löwdin's method, and our own script averages over energy, so counts and shares are approximate.", "A shell's centre is the mean energy of the middle 80% of its filled states, over all its element's atoms, and its marks are the means around their 10% and 90% points. Its count includes its share of the bonds, so a formally empty shell has one too.", "Energies are from the Fermi level, and states are counted down to −12 eV, or −17 for Hf 5d and Ta 5d. A shell may have gaps between its marks, so its centre is a mean and needn't be a level. Weight in a distant band can pull a mark far out, and the centre too.", "Densities of states are of both spins, and are converged to about 5%, except beside narrow peaks and in dips. Those at the Fermi level are averaged over about 0.1 eV, so beside a steep edge they take in its tail.", "The rest of the states lies in shells that aren't named, such as most elements' outer s, or in no orbital, as between the atoms. Most metals' empty p shells aren't projected on, so their neighbours' counts and shares take in part of that weight.", "These states are calculated without spin–orbit coupling, which would split Hf 5d and Ta 5d."], "structure": {"cell": {"a": 5.538, "b": 11.03, "c": 4.077}, "sites": [["Hf", "2a", 0, 0, 0], ["Ta", "4h", 0.177, 0.3536, 0.5], ["Rh", "2c", 0, 0.5, 0], ["Rh", "4g", 0.0613, 0.7534, 0], ["Rh", "4h", 0.2082, 0.1154, 0.5]], "relaxed_in": "r²SCAN", "starting_structure": "a calculated one from the Alexandria database"}, "values": {"filled_shells": {"Hf 5d": {"electrons_per_atom": 2.9, "centre_eV": -3.32, "lower_mark_eV": -5.5, "upper_mark_eV": -0.7}, "Ta 5d": {"electrons_per_atom": 3.7, "centre_eV": -3.56, "lower_mark_eV": -5.6, "upper_mark_eV": -1.0}, "Rh 4d": {"electrons_per_atom": 8.2, "centre_eV": -3.35, "lower_mark_eV": -5.3, "upper_mark_eV": -1.4}}, "states_at_the_fermi_level_per_eV_per_atom": 0.76, "mean_states_per_eV_per_atom_in_ranges_from_the_fermi_level": {"−1.5 to 0 eV": 0.57, "−0.3 to 0 eV": 0.53, "0 to 0.3 eV": 0.67, "0 to 1.5 eV": 0.99}, "shares_at_the_fermi_level_percent": {"Rh 4d": 41, "Ta 5d": 26, "Hf 5d": 18, "the rest": 15}, "states_at_the_fermi_level_per_eV_per_atom_of_its_element": {"Hf 5d": 1.1, "Ta 5d": 0.79, "Rh 4d": 0.5}}, "ground_state": {"method": "r²SCAN", "program": "our DFT code", "energy_above_hull_meV_per_atom": 85, "magnetic_order": "none"}, "notes_on_the_results": {"notes": ["Within 1.5 eV of the Fermi level the density of states, per eV and atom and averaged over about 0.1 eV, is highest (1.40) at +1.35 eV. Within 1.5 eV of the Fermi level it is lowest (0.27) at −0.35 eV."]}, "run_times": {"this_property": ["Our DFT code, r²SCAN single point with density of states (16 atoms, 252 k-points, 1,152-point k-mesh for the density of states): 5.0 min on 16 vCPUs (Intel Xeon)."]}}